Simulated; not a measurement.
{"formula": "Cr2RhN", "space_group": "R3m", "property": "plasma frequency and Fermi velocity", "method": {"name": "r²SCAN", "program": "The DFT code and BoltzTraP2 26.3.1", "known_error": "In our tests on 28 metals, its plasma frequencies missed the measured ones by 13% in the median and were mostly too high, most of all in the magnets Fe and FeSn, at 1.7 and 2.6 times the measured."}, "notes": ["BoltzTraP2 interpolated the bands from 2414 irreducible k-points. The sums over the Fermi surface are at 300 K, without spin–orbit coupling, averaged over magnetic domains. The plasma frequency is Drude's, unscreened. All electrons are taken to have one mean free path λ, which isn't calculated. Correlations that make electrons heavier are left out.", "These are the figures of the magnetic order that is given, and can change much with that order.", "The remaining notes are on the crystal's structure and ground state.", "A non-collinear magnetic order, of which none was calculated, may be lower.", "r²SCAN can give a metal moments that are too large, or that the real one lacks, and can choose the wrong order."], "caution": "The crystal's structure or ground state is in some doubt; see the notes after the results.", "values": {"plasma_frequency_eV": 2.39, "rms_fermi_velocity_1e5_m_per_s": 2.11, "resistivity_times_mean_free_path_1e-16_ohm_m2": 20.6, "lowest_plasma_frequency_eV": 1.58, "highest_plasma_frequency_eV": 2.71, "resistivity_times_mean_free_path_along_best_axis_1e-16_ohm_m2": 17.3, "resistivity_times_mean_free_path_along_worst_axis_1e-16_ohm_m2": 33.5}, "structure": {"cell": {"a": 2.777, "c": 20.029}, "sites": [["Cr", "3a", 0, 0, 0], ["Cr", "3a", 0, 0, 0.2119], ["Rh", "3a", 0, 0, 0.4397], ["N", "3a", 0, 0, 0.6047]], "relaxed_in": "r²SCAN", "starting_structure": "a calculated one from the Alexandria database"}, "ground_state": {"method": "r²SCAN", "program": "dft", "energy_above_hull_meV_per_atom": 112, "magnetic_order": "antiferromagnetic"}, "notes_on_the_results": {"notes": ["The plasma frequency is 2.71 eV in the ab plane and 1.58 along c, with a root mean square of 2.39. On their own k-mesh, these sums have 0.55 states per eV and atom at the Fermi level.", "The resistivity times λ is 17.3 × 10⁻¹⁶ Ω m² in the ab plane and 33.5 along c, with a harmonic mean of 20.6.", "The remaining notes are on the crystal's structure and ground state.", "In its magnetic order, a distortion strains the crystal by up to 0.7% and shifts atoms by up to 0.08 Å, which is averaged out in the structure that is given."]}, "run_times": {"this_property": ["r²SCAN single point with band energies, 12 runs (16 atoms, 1,568 k-points, spin-polarised): from 1.7 min (bands at 461 k-points) to 5.1 min (bands at 320 k-points) on 16 vCPUs, summing to 41 min.", "BoltzTraP2, band interpolation and Boltzmann transport, 4 runs (16 atoms, 16 bands): from 6 s (320 irreducible k-points) to 37 s (2,414 irreducible k-points) on 4 vCPUs (AMD EPYC), summing to 58 s.", "Together these used 11 vCPU-hours."]}}